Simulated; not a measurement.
{"formula": "Ta2Cr", "space_group": "Cmcm", "property": "magnetic ground state among collinear orders", "method": {"name": "r²SCAN", "program": "dft", "known_error": "On metals of V to Ni other than oxides and halides in our tests, it told rightly whether a magnet has a net moment or is an antiferromagnet in 82 of 96, made strong magnets' net moments 14% too large on average, and gave moments to 13 of 22 that have no magnetic order. Its competing phases and elements may have used any of our builds. Put on one zero, their energies agreed within 0.13 meV per atom in nine of ten, but about one magnetic run in fifty ended in another state."}, "notes": ["The values leave out spin–orbit coupling.", "r²SCAN puts the magnetic metals Cr, Fe and Co too low in energy beside many of their compounds, so one that has been made can seem unstable, most of all where that element is among its competing phases."], "caution": "Some of these results are doubtful; see the notes after them.", "structure": {"cell": {"a": 3.144, "b": 13.191, "c": 4.582}, "sites": [["Ta", "4c", 0, 0.0758, 0.25], ["Ta", "4c", 0, 0.7607, 0.25], ["Cr", "4c", 0, 0.4183, 0.25]], "relaxed_in": "r²SCAN", "starting_structure": "a calculated one from the Alexandria database"}, "values": {"magnetic_order": "none", "kind_of_order_is_decided_in_this_method": true, "net_moment_μB_per_formula_unit": 0.0}, "ground_state": {"method": "r²SCAN", "program": "dft", "energy_above_hull_meV_per_atom": 93}, "notes_on_the_results": {"notes": ["Another structure of this formula, one from Alexandria in space group I4/mmm, lies 25 meV per atom below the crystal.", "Weak moments appear on a coarse mesh of k-points, but not on the finest."]}}